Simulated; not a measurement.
{"formula": "C3H5LiO2", "space_group": "P2_1/c", "property": "Seebeck coefficient against doping and temperature", "of": {"carriers": "electrons"}, "method": {"name": "Boltzmann equation at a constant relaxation time, on r²SCAN's bands with spin–orbit coupling and without rVV10", "program": "The DFT code and BoltzTraP2 26.3.1", "known_error": "In our only tests with gaps over 1 eV in r²SCAN, on three oxides and TiCoSb, whose gaps reach 2.2 eV, it fell short of all 14 measured coefficients, typically by a third. Our checks add no k-points between the lines that a note describes, so a value can occasionally be off by several times what they show, above all where many bands cross near an edge, as in a supercell."}, "notes": ["Each mass is that of one parabolic band with as many electrons and the same conductivity or Seebeck coefficient.", "The values without an axis are for grains of all orientations side by side. In so low a symmetry the axes are the conductivity's principal ones, which are found anew at each doping and temperature.", "While one sign of carrier conducts, the coefficient depends on how the relaxation time changes with energy, and not on its length. The second set of values has scattering in proportion to the density of states, which in doped crystals missed measurements by more, nearly always falling short, and sometimes had the wrong sign.", "Doping only moves the Fermi level in the static crystal's bands, which is crude at 10²¹ per cm³. Phonon drag and polarons are left out, and whether the crystal can be so doped or so heated isn't calculated.", "The remaining notes are on the crystal's structure and ground state.", "The gap in r²SCAN+rVV10 is typically 20 to 30% too narrow, by our tests."], "caution": "Some of these results are doubtful; see the notes after them.", "values": {"net_doping_per_cm3": [1e+18, 1e+19, 1e+20, 1e+21], "seebeck_coefficient_microvolt_per_K": {"300 K": [-655, -456, -259, -72], "600 K": [-723, -525, -327, -139], "900 K": [-771, -572, -375, -183]}, "seebeck_coefficient_with_scattering_by_density_of_states_microvolt_per_K": {"300 K": [-640, -442, -244, -42], "600 K": [-688, -490, -291, -89], "900 K": [-728, -530, -331, -134]}, "seebeck_coefficient_by_axis_microvolt_per_K": {"best conducting": {"300 K": [-655, -457, -259, -69], "600 K": [-722, -523, -325, -137], "900 K": [-768, -569, -371, -179]}, "second": {"300 K": [-654, -455, -257, -71], "600 K": [-719, -521, -323, -133], "900 K": [-768, -570, -372, -182]}, "third": {"300 K": [-673, -475, -281, -135], "600 K": [-785, -587, -390, -202], "900 K": [-822, -623, -425, -227]}}, "conductivity_over_relaxation_time_1e18_per_ohm_m_s": {"300 K": [0.0072, 0.072, 0.71, 6.0], "600 K": [0.0055, 0.055, 0.54, 4.5], "900 K": [0.0041, 0.041, 0.4, 3.5]}, "conductivity_over_relaxation_time_by_axis_1e18_per_ohm_m_s": {"best conducting": {"300 K": [0.011, 0.11, 1.1, 9.4], "600 K": [0.0087, 0.087, 0.85, 7.1], "900 K": [0.0064, 0.064, 0.63, 5.4]}, "second": {"300 K": [0.0096, 0.095, 0.94, 7.9], "600 K": [0.0072, 0.072, 0.71, 5.8], "900 K": [0.0052, 0.052, 0.52, 4.4]}, "third": {"300 K": [0.00063, 0.0062, 0.062, 0.68], "600 K": [0.00069, 0.0069, 0.069, 0.73], "900 K": [0.00067, 0.0067, 0.067, 0.67]}}, "fermi_level_above_the_conduction_band_bottom_eV": {"300 K": [-0.14, -0.08, -0.02, 0.08], "600 K": [-0.33, -0.22, -0.09, 0.05], "900 K": [-0.55, -0.37, -0.19, 0.0]}, "conductivity_mass_in_electron_masses": {"300 K": [3.9, 3.9, 4.0, 4.7], "600 K": [5.1, 5.1, 5.2, 6.2], "900 K": [6.9, 6.9, 7.0, 8.0]}, "seebeck_mass_in_electron_masses": {"300 K": [3.5, 3.5, 3.4, 2.5], "600 K": [3.0, 3.0, 2.9, 2.7], "900 K": [2.9, 2.9, 2.8, 2.8]}, "highest_power_factor_over_relaxation_time_1e10_W_per_m_K2_s": {"300 K": 5.7, "600 K": 9.3, "900 K": 12}, "doping_at_that_power_factor_per_cm3": {"300 K": 3e+20, "600 K": 6e+20, "900 K": 1e+21}, "seebeck_coefficient_at_that_power_factor_microvolt_per_K": {"300 K": -174, "600 K": -180, "900 K": -183}, "gap_of_these_bands_eV": 5.7}, "structure": {"cell": {"a": 9.455, "b": 4.931, "c": 8.365, "beta": 93.25}, "sites": [["Li", "4e", 0.0061, 0.1001, 0.3553], ["H", "4e", 0.2147, 0.1639, 0.133], ["H", "4e", 0.3188, 0.7027, 0.2007], ["H", "4e", 0.3194, 0.1903, 0.9696], ["H", "4e", 0.4268, 0.7276, 0.0368], ["H", "4e", 0.4525, 0.5453, 0.6997], ["C", "4e", 0.1512, 0.5932, 0.4413], ["C", "4e", 0.2675, 0.0424, 0.0439], ["C", "4e", 0.3725, 0.6541, 0.6254], ["O", "4e", 0.0868, 0.0472, 0.833], ["O", "4e", 0.1214, 0.6624, 0.9678]], "relaxed_in": "r²SCAN+rVV10", "starting_structure": "a measured one from the Crystallography Open Database"}, "ground_state": {"method": "r²SCAN+rVV10", "program": "dft", "energy_above_hull_meV_per_atom": 58, "magnetic_order": "none"}, "notes_on_the_results": {"notes": ["The bands have a gap of 5.70 eV, against a gap of 5.70 eV without spin–orbit coupling.", "Within 0.3 eV of their bottom, the conduction bands have minima at the zone-boundary point k = (0.5, 0, 0) (one valley), at a point near k = (0, 0.21, 0) (2 valleys, 0.15 eV higher), at the zone-boundary point k = (0, 0, 0.5) (one valley, 0.15 eV higher), at the zone-boundary point k = (0, 0.5, 0) (one valley, 0.22 eV higher) and further off at other points. Here k is in the reciprocal axes of the conventional cell. Valleys with a barrier of under 15 meV between them count as one. Where two bands cross, the interpolation can make the crossing look like a valley.", "The sums count the calculated bands' states within 1.2 eV of the band edges, with BoltzTraP2's limit on the Fermi function's argument (fd._FD_XMAX) set to 60. For the second set, our script finds the mean squared velocity at each energy in bins of 0.005 meV, on up to eight randomly shifted k-meshes.", "BoltzTraP2 interpolated the bands from 485 k-points that symmetry leaves distinct, and misses further points near the edges by about 1 meV. The crystal's lattice planes lie up to 9.4 Å apart, so each k-point near a band edge was put on a line of 16 across the zone, at right angles to those planes. As a check, the sums were repeated with lines of half as many, and with a Fourier series that is smoother from one line to the next, each time with other random shifts. That changes the given tables of Seebeck coefficients and conductivities by 2% or less, with a coefficient's size taken as at least 86 μV/K and at most 500.", "The highest power factor is sought among the dopings of 10¹⁷ to 10²¹ per cm³ that give the coefficient the carriers' own sign, and leave the Fermi level within 0.5 eV of the gap. At 900 K it is still rising at one of those limits.", "The remaining notes are on the crystal's structure and ground state.", "Its volume ends 5% smaller than in the measured structure from which it began. The calculation leaves out thermal and zero-point expansion."]}, "run_times": {"this_property": ["r²SCAN single point (44 atoms, 24 k-points): 13 s on 4 vCPUs (AMD EPYC).", "r²SCAN single point (44 atoms, 96 k-points): 13 s on 16 vCPUs (AMD EPYC).", "r²SCAN single point with band energies, 2 runs (44 atoms, 24 k-points): 8 s (bands at 17 k-points) and 11 s (bands at 68 k-points) on 16 vCPUs (AMD EPYC).", "r²SCAN+SOC single point with band energies, 2 runs (44 atoms, 24 k-points): 21 s (bands at 67 k-points) and 1.8 min (bands at 35 k-points) on 16 vCPUs.", "r²SCAN+SOC single point with band energies, 2 runs (44 atoms, 24 k-points): 93 s (bands at 207 k-points) and 2.0 min (bands at 206 k-points) on 16 vCPUs (Intel Xeon).", "BoltzTraP2, band interpolation and Boltzmann transport, 3 runs (44 atoms, 15 bands): from 22 s (249 irreducible k-points) to 26 s (485 irreducible k-points) on 4 vCPUs (AMD EPYC), summing to 74 s.", "BoltzTraP2, band interpolation and search for valleys (44 atoms, 15 bands, 78 irreducible k-points): 2 s on 4 vCPUs (Intel Xeon).", "Together these used 1.7 vCPU-hours."]}}